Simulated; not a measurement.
{"formula": "BiPdTe", "space_group": "P2_13", "property": "surface energy and work function", "of": {"face": "(1 1 0)", "termination": "half a plane of Te, with BiPd2Te at 1.18 Å beneath it as cut"}, "method": {"name": "r²SCAN+rVV10 on a slab", "program": "dft", "known_error": "In our r²SCAN tests, work functions were 0.2 eV too low on average and up to 0.7 (37 faces of 16 crystals), and five elements' mean surface energies within 21% of measurement; compounds' are untested."}, "notes": ["The surface stress is rough: in our test on one face of a metal, it went from 0.8 to 1.9 N/m with the mesh and the thickness.", "The cut leaves half of one plane on each side, and a face that ends in a whole plane can have very different values.", "The cut breaks 9.5 Pd–Te (2.75 Å) and 3.2 Bi–Pd (2.78 Å) bonds per nm², besides 19.0 Bi–Te (3.69 to 3.75 Å) contacts, for the two new faces together.", "The slab is bare and stoichiometric. A learned potential (PET-OMat) chose its cut and starting positions, from which r²SCAN+rVV10 relaxed it. A reconstruction may have been missed, and no other thickness was tried.", "The values leave out spin–orbit coupling."], "structure": {"cell": {"a": 6.688}, "sites": [["Bi", "4a", 0.3688, 0.3688, 0.3688], ["Pd", "4a", 0.0038, 0.0038, 0.0038], ["Te", "4a", 0.626, 0.626, 0.626]], "relaxed_in": "r²SCAN+rVV10", "starting_structure": "a calculated one from the Materials Project", "slab": {"atoms": 36, "thickness_A": 14.2, "surface_cell": {"a": 6.69, "b": 9.46, "gamma": 90.0}}}, "values": {"surface_energy_J_per_m2": 0.86, "work_function_eV": 4.86, "tensile_surface_stress_averaged_over_directions_N_per_m": 1.0, "outer_atoms_move_out_from_slab_middle_A": {"Te": 0.04}}, "ground_state": {"method": "r²SCAN+rVV10", "program": "dft", "energy_above_hull_meV_per_atom": 0, "magnetic_order": "none"}, "notes_on_the_results": {"notes": ["Another cut of this face gives 0.84 J/m².", "Another cut of this face gives 0.86 J/m²."]}, "run_times": {"this_property": ["The learned potential PET-OMat, first guess at the structure, which DFT may not use (12 atoms): 11 s on 4 vCPUs (AMD EPYC).", "The learned potential PET-OMat, screening and relaxations of candidate slabs, 3 runs (at most 112 atoms): from 1.9 min (1 face) to 5.0 min (7 faces) on 16 vCPUs (AMD EPYC), summing to 9.1 min.", "r²SCAN+rVV10 relaxation in a fixed cell, 7 runs (cell with vacuum): from 47 s (36 atoms, 16 k-points, 5 steps) to 7.6 min (72 atoms, 12 k-points, 8 steps) on 16 vCPUs (AMD EPYC), summing to 22 min.", "r²SCAN+rVV10 single point, 11 runs: from 32 s (12 atoms, 810 k-points) to 4.9 min (72 atoms, 24 k-points, cell with vacuum) on 16 vCPUs (AMD EPYC), summing to 21 min.", "Together these used 14 vCPU-hours.", "These runs were for 7 cuts of its faces together."]}}